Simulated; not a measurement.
{"formula": "DyNiSn", "space_group": "Pnma", "property": "Mössbauer parameters", "of": {"nucleus": "119Sn"}, "method": {"name": "r²SCAN", "program": "our DFT code", "known_error": "In our tests its isomer shifts missed 27 measured ones by 0.12 mm/s on average, and its splittings were typically a quarter off, and too large for tin(II)."}, "notes": ["The parameters are for atoms at rest. Velocities are for the γ ray of 23.87 keV. The splitting has the sign of eQVzz, for the excited level's tabulated quadrupole moment Q of −132 mb (Stone, IAEA, INDC(NDS)-0833, 2021).", "The isomer shift is against CaSnO₃ or SnO₂, from the density at the nucleus by a straight line that is fitted to the measured shifts of 27 sites. How well it ranks similar crystals hasn't been tested. Any hyperfine field from the 4f moments of Dy is left out.", "Spin–orbit coupling is left out, which can move the gradients at and beside Sn. In our tests it moved some heavy elements' by next to nothing, and Bi's in Bi₂Se₃ by over half.", "The remaining notes are on the crystal's structure and ground state.", "Dy is calculated as trivalent, with its 4f electrons held in the core, so their moment and levels are left out. Its PAW file is pslibrary's, regenerated with an added f projector that was set by agreement with VASP.", "The ground state's values with spin–orbit coupling are our DFT code's without it, plus the changes that VASP finds in r²SCAN, since our DFT code can't add it with our PAW files that hold 4f electrons in the core."], "caution": "The crystal's structure or ground state is in some doubt; see the notes after the results.", "values": {"sites": {"Sn": {"isomer_shift_mm_per_s": 1.65, "quadrupole_splitting_mm_per_s": -0.84, "Vzz_1e21_V_per_m2": 10.1, "asymmetry": 0.09, "Vzz_axis": "at 85° to its shortest bond (to Ni)"}}}, "structure": {"cell": {"a": 7.116, "b": 4.446, "c": 7.613}, "sites": [["Dy", "4c", -0.0143, 0.25, 0.2027], ["Ni", "4c", 0.1994, 0.25, 0.5843], ["Sn", "4c", 0.31, 0.25, 0.9125]], "relaxed_in": "r²SCAN", "starting_structure": "a measured one from the Crystallography Open Database"}, "ground_state": {"method": "r²SCAN", "program": "our DFT code", "energy_above_hull_meV_per_atom": 0, "magnetic_order_without_4f_moments": "none"}, "notes_on_the_results": {"notes": ["By Löwdin's projections, Sn's valence shell holds 1.35 s and 3.25 p electrons, of which the p orbital along the axis of Vzz holds 1.04 electrons, and the two across it 1.11 each on average. These counts move charge from anions to cations, so they compare only between sites with like neighbours, and to about 0.03 electron. In our tests an imbalance of under 0.2 electron followed the gradient poorly. In a few test crystals an s electron was worth about +3.6 mm/s of shift, and a p electron −0.4.", "The remaining notes are on the crystal's structure and ground state.", "Learned potentials relaxed some other structures of this formula and put them higher, and DFT didn't calculate them, so one may still be lower."]}, "run_times": {"this_property": ["Our DFT code, r²SCAN single point with electric field gradients, 2 runs (12 atoms): 14 s (400 k-points) and 24 s (792 k-points) on 16 vCPUs (AMD EPYC).", "Our DFT code, r²SCAN single point (12 atoms, 400 k-points): 18 s on 16 vCPUs (AMD EPYC).", "Together these used 15 vCPU-minutes."]}}